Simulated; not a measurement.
{"material": "Si/Si₀.₈₁₂₅Ge₀.₁₈₇₅ on Si₀.₇₅Ge₀.₂₅(001)", "family": "junctions of silicon, germanium and tin", "design": {"substrate": "Si0.75Ge0.25", "face": "001", "first": "Si", "second": "Si0.8125Ge0.1875"}, "junction": "Si/Si₀.₈₁₂₅Ge₀.₁₈₇₅ on Si₀.₇₅Ge₀.₂₅(001)", "substrate": "Si0.75Ge0.25", "face": "001", "method": "VASP. Each layer is strained to the substrate's lattice and relaxed in r²SCAN+rVV10. Its band edges are HSE06's, plus the shift that spin–orbit coupling gives the valence edge in r²SCAN. A superlattice of the two, relaxed in r²SCAN, lines them up. An alloy's conduction edge is the centre of its lowest unfolded valley. Its valence edge comes from the centre of its cell's three top levels, split again by the standard three-band formula, with its parents' calculated splitting under this strain and the cell's own strength of spin–orbit coupling.", "check_against_measurements": {"summary": "Against 19 measured junctions on (001), the barrier for holes missed by 0.10 eV on average, which passed narrowly. Most were measured by only one laboratory each, 17 have pure silicon as one side, and only three differ in tin, by up to 10%. The four barriers for electrons all join silicon to alloys with at most 35% germanium, so those in germanium-rich or tin alloys are unchecked, as are junctions of germanium with its tin alloys, the (110) face and the gaps.", "properties": {"barrier for holes": {"bar": "met", "least_change_taken_as_resolved": "0.2 eV"}, "barrier for electrons": {"bar": "missed, with only four measured junctions against the six needed, though those were 0.05 eV off on average", "least_change_taken_as_resolved": "0.2 eV"}}}, "limits": "The atoms are at rest and the interfaces abrupt. Each layer is taken as coherent and uniform, whether or not it could be grown so. This method's gaps are mostly too small, by up to about 0.3 eV in cubic III–V compounds, 0.5 in cubic II–VI ones and 0.9 in ZnO, so it can close a narrow gap that is really open. Against the centre of the top levels in cells of 256 atoms, in r²SCAN without spin–orbit coupling, an alloy's valence edge was mostly within 0.04 eV, but up to 0.12 too low in alloys of very unlike anions, whose highest, partly localised level lay up to 0.18 above it. The small cell also mixes the valleys, so the conduction edge can lie 0.3 eV above the cell's lowest level, and is then uncertain by about 0.1.", "definition": "A barrier is the step in energy that a carrier meets in passing from the first layer into the second, as the mean of the superlattice's two interfaces. For electrons it is the second layer's conduction edge less the first's, and for holes the first layer's valence edge less the second's.", "barriers_eV": {"HSE06": {"electrons": 0.144, "holes": -0.077}, "HSE06 with spin–orbit coupling": {"electrons": 0.144, "holes": -0.098}}, "alignment_as_calculated": "of type II, with electrons in the first layer and holes in the second, whose edges lie 0.86 eV apart, though its smaller barrier is near enough to zero for the method's error to change the type", "first_layer": {"material": "Si", "cell": "four atoms", "unstrained_a_by_Vegards_law_A": 5.432, "mean_strain_in_plane_percent": 0.99, "strain_along_growth_axis_percent": -0.77, "mean_tensile_stress_in_plane_GPa": 1.8, "mean_bond_lengths_A": {"Si–Si": 2.362}, "band_gap_eV": {"HSE06": 0.964, "HSE06 with spin–orbit coupling": 0.961}, "HSE06_valleys_above_conduction_edge_eV": {"Δ": [0.16, 0.16, 0.0], "X": [0.31, 0.31, 0.16], "L": [1.12, 1.12, 1.12, 1.12], "Γ": [2.22]}, "r2SCAN_splitting_of_top_two_valence_bands_eV": 0.117, "structure_before_relaxing": {"cell_A": [[3.879, 0.0, 0.0], [0.0, 3.879, 0.0], [0.0, 0.0, 5.382]], "symbols": ["Si", "Si", "Si", "Si"], "positions_A": [[0.0, 0.0, 0.673], [1.94, 0.0, 2.018], [1.94, 1.94, 3.364], [0.0, 1.94, 4.709]]}, "structure_after_relaxing": {"cell_A": [[3.879, 0.0, 0.0], [0.0, 3.879, 0.0], [0.0, 0.0, 5.39]], "symbols": ["Si", "Si", "Si", "Si"], "positions_A": [[-0.0, 0.0, 0.674], [1.94, -0.0, 2.021], [1.94, 1.94, 3.369], [0.0, 1.94, 4.716]]}}, "second_layer": {"material": "Si0.8125Ge0.1875", "cell": "one special quasirandom structure of 32 atoms", "unstrained_a_by_Vegards_law_A": 5.473, "mean_strain_in_plane_percent": 0.24, "strain_along_growth_axis_percent": -0.35, "mean_tensile_stress_in_plane_GPa": 0.6, "mean_bond_lengths_A": {"Ge–Ge": 2.434, "Si–Ge": 2.391, "Si–Si": 2.359}, "band_gap_eV": {"HSE06": 1.032, "HSE06 with spin–orbit coupling": 1.007}, "HSE06_valleys_above_conduction_edge_eV": {"Δ": [0.07, 0.07, 0.0], "X": [0.16, 0.16, 0.12], "L": [0.88, 0.87, 0.87, 0.88], "Γ": [2.14]}, "splitting_of_top_two_valence_bands_from_its_parents_under_this_strain_eV": 0.022, "small_cells_own_highest_level_above_the_valence_edge_eV": 0.002, "structure_before_relaxing": {"cell_A": [[7.758, 0.0, 0.0], [0.0, 7.758, 0.0], [0.0, 0.0, 10.922]], "symbols": ["Si", "Si", "Si", "Si", "Si", "Si", "Ge", "Si", "Si", "Ge", "Si", "Si", "Si", "Si", "Si", "Si", "Si", "Ge", "Ge", "Si", "Si", "Si", "Si", "Ge", "Si", "Si", "Si", "Si", "Si", "Si", "Si", "Ge"], "positions_A": [[0.0, 0.0, 0.683], [1.94, 0.0, 2.048], [1.94, 1.94, 3.413], [0.0, 1.94, 4.778], [0.0, 0.0, 6.143], [1.94, 0.0, 7.509], [1.94, 1.94, 8.874], [0.0, 1.94, 10.239], [0.0, 3.879, 0.683], [1.94, 3.879, 2.048], [1.94, 5.819, 3.413], [0.0, 5.819, 4.778], [0.0, 3.879, 6.143], [1.94, 3.879, 7.509], [1.94, 5.819, 8.874], [0.0, 5.819, 10.239], [3.879, 0.0, 0.683], [5.819, 0.0, 2.048], [5.819, 1.94, 3.413], [3.879, 1.94, 4.778], [3.879, 0.0, 6.143], [5.819, 0.0, 7.509], [5.819, 1.94, 8.874], [3.879, 1.94, 10.239], [3.879, 3.879, 0.683], [5.819, 3.879, 2.048], [5.819, 5.819, 3.413], [3.879, 5.819, 4.778], [3.879, 3.879, 6.143], [5.819, 3.879, 7.509], [5.819, 5.819, 8.874], [3.879, 5.819, 10.239]]}, "structure_after_relaxing": {"cell_A": [[7.758, 0.0, 0.0], [0.0, 7.758, 0.0], [0.0, 0.0, 10.908]], "symbols": ["Si", "Si", "Si", "Si", "Si", "Si", "Ge", "Si", "Si", "Ge", "Si", "Si", "Si", "Si", "Si", "Si", "Si", "Ge", "Ge", "Si", "Si", "Si", "Si", "Ge", "Si", "Si", "Si", "Si", "Si", "Si", "Si", "Ge"], "positions_A": [[0.023, -0.006, 0.662], [1.932, -0.001, 2.056], [1.936, 1.916, 3.433], [0.024, 1.939, 4.801], [-0.003, -0.007, 6.13], [1.933, -0.028, 7.475], [1.914, 1.944, 8.838], [-0.024, 1.94, 10.235], [-0.023, 3.887, 0.662], [1.933, 3.879, 2.056], [1.936, 5.842, 3.432], [-0.003, 5.818, 4.776], [0.005, 3.885, 6.13], [1.933, 3.907, 7.475], [1.915, 5.815, 8.837], [0.003, 5.819, 10.209], [3.855, -0.007, 0.701], [5.825, -0.029, 2.039], [5.821, 1.964, 3.434], [3.855, 1.939, 4.803], [3.883, -0.008, 6.141], [5.827, -0.0, 7.49], [5.843, 1.936, 8.84], [3.905, 1.94, 10.239], [3.902, 3.888, 0.702], [5.825, 3.908, 2.041], [5.822, 5.796, 3.432], [3.882, 5.818, 4.777], [3.875, 3.886, 6.141], [5.827, 3.879, 7.49], [5.843, 5.823, 8.838], [3.875, 5.819, 10.209]]}}, "superlattice_before_relaxing": {"cell_A": [[7.758, 0.0, 0.0], [0.0, 7.758, 0.0], [0.0, 0.0, 32.532]], "symbols": ["Si", "Si", "Si", "Si", "Si", "Si", "Si", "Si", "Si", "Si", "Si", "Si", "Si", "Si", "Si", "Si", "Si", "Si", "Si", "Si", "Si", "Si", "Si", "Si", "Si", "Si", "Si", "Si", "Si", "Si", "Si", "Si", "Si", "Si", "Si", "Si", "Si", "Si", "Si", "Si", "Si", "Si", "Si", "Si", "Si", "Si", "Si", "Si", "Si", "Si", "Si", "Si", "Si", "Si", "Ge", "Si", "Si", "Ge", "Si", "Si", "Si", "Si", "Si", "Si", "Si", "Ge", "Ge", "Si", "Si", "Si", "Si", "Ge", "Si", "Si", "Si", "Si", "Si", "Si", "Si", "Ge", "Si", "Si", "Si", "Si", "Si", "Ge", "Si", "Si", "Si", "Ge", "Ge", "Si", "Si", "Si", "Si", "Si"], "positions_A": [[0.0, 0.0, 0.674], [1.94, 0.0, 2.021], [1.94, 1.94, 3.369], [0.0, 1.94, 4.716], [0.0, 0.0, 6.064], [1.94, 0.0, 7.411], [1.94, 1.94, 8.759], [0.0, 1.94, 10.106], [0.0, 0.0, 11.454], [1.94, 0.0, 12.801], [1.94, 1.94, 14.149], [0.0, 1.94, 15.497], [0.0, 3.879, 0.674], [1.94, 3.879, 2.021], [1.94, 5.819, 3.369], [0.0, 5.819, 4.716], [0.0, 3.879, 6.064], [1.94, 3.879, 7.411], [1.94, 5.819, 8.759], [0.0, 5.819, 10.106], [0.0, 3.879, 11.454], [1.94, 3.879, 12.801], [1.94, 5.819, 14.149], [0.0, 5.819, 15.497], [3.879, 0.0, 0.674], [5.819, 0.0, 2.021], [5.819, 1.94, 3.369], [3.879, 1.94, 4.716], [3.879, 0.0, 6.064], [5.819, 0.0, 7.411], [5.819, 1.94, 8.759], [3.879, 1.94, 10.106], [3.879, 0.0, 11.454], [5.819, 0.0, 12.801], [5.819, 1.94, 14.149], [3.879, 1.94, 15.497], [3.879, 3.879, 0.674], [5.819, 3.879, 2.021], [5.819, 5.819, 3.369], [3.879, 5.819, 4.716], [3.879, 3.879, 6.064], [5.819, 3.879, 7.411], [5.819, 5.819, 8.759], [3.879, 5.819, 10.106], [3.879, 3.879, 11.454], [5.819, 3.879, 12.801], [5.819, 5.819, 14.149], [3.879, 5.819, 15.497], [0.023, 7.752, 16.832], [1.932, 7.758, 18.226], [1.936, 1.916, 19.604], [0.024, 1.939, 20.971], [7.755, 7.751, 22.3], [1.933, 7.731, 23.645], [1.914, 1.944, 25.008], [7.734, 1.94, 26.405], [7.735, 3.887, 16.832], [1.933, 3.879, 18.226], [1.936, 5.842, 19.602], [7.756, 5.818, 20.946], [0.005, 3.885, 22.3], [1.933, 3.907, 23.645], [1.915, 5.815, 25.008], [0.003, 5.819, 26.38], [3.855, 7.751, 16.872], [5.825, 7.729, 18.21], [5.821, 1.964, 19.604], [3.855, 1.939, 20.973], [3.883, 7.751, 22.312], [5.827, 7.758, 23.66], [5.843, 1.936, 25.01], [3.905, 1.94, 26.409], [3.902, 3.888, 16.872], [5.825, 3.908, 18.211], [5.822, 5.796, 19.603], [3.882, 5.818, 20.947], [3.875, 3.886, 22.311], [5.827, 3.879, 23.66], [5.843, 5.823, 25.008], [3.875, 5.819, 26.38], [0.023, 7.752, 27.739], [1.932, 7.758, 29.134], [1.936, 1.916, 30.511], [0.024, 1.939, 31.879], [7.735, 3.887, 27.74], [1.933, 3.879, 29.134], [1.936, 5.842, 30.51], [7.756, 5.818, 31.853], [3.855, 7.751, 27.779], [5.825, 7.729, 29.117], [5.821, 1.964, 30.512], [3.855, 1.939, 31.881], [3.902, 3.888, 27.78], [5.825, 3.908, 29.119], [5.822, 5.796, 30.51], [3.882, 5.818, 31.855]]}, "superlattice_after_relaxing": {"cell_A": [[7.758, 0.0, 0.0], [0.0, 7.758, 0.0], [0.0, 0.0, 32.532]], "symbols": ["Si", "Si", "Si", "Si", "Si", "Si", "Si", "Si", "Si", "Si", "Si", "Si", "Si", "Si", "Si", "Si", "Si", "Si", "Si", "Si", "Si", "Si", "Si", "Si", "Si", "Si", "Si", "Si", "Si", "Si", "Si", "Si", "Si", "Si", "Si", "Si", "Si", "Si", "Si", "Si", "Si", "Si", "Si", "Si", "Si", "Si", "Si", "Si", "Si", "Si", "Si", "Si", "Si", "Si", "Ge", "Si", "Si", "Ge", "Si", "Si", "Si", "Si", "Si", "Si", "Si", "Ge", "Ge", "Si", "Si", "Si", "Si", "Ge", "Si", "Si", "Si", "Si", "Si", "Si", "Si", "Ge", "Si", "Si", "Si", "Si", "Si", "Ge", "Si", "Si", "Si", "Ge", "Ge", "Si", "Si", "Si", "Si", "Si"], "positions_A": [[-0.0, -0.004, 0.684], [1.941, -0.005, 2.028], [1.94, 1.938, 3.373], [-0.001, 1.939, 4.719], [-0.001, 0.0, 6.067], [1.939, 0.0, 7.414], [1.939, 1.94, 8.762], [-0.001, 1.94, 10.109], [0.001, 0.001, 11.457], [1.94, 0.002, 12.807], [1.941, 1.945, 14.154], [0.001, 1.94, 15.502], [0.011, 3.882, 0.683], [1.941, 3.884, 2.037], [1.94, 5.82, 3.382], [-0.002, 5.819, 4.721], [-0.001, 3.879, 6.067], [1.939, 3.879, 7.414], [1.939, 5.819, 8.762], [-0.0, 5.819, 10.11], [-0.002, 3.879, 11.457], [1.94, 3.878, 12.798], [1.941, 5.814, 14.144], [0.006, 5.819, 15.495], [3.879, -0.004, 0.677], [5.817, -0.0, 2.027], [5.818, 1.941, 3.371], [3.88, 1.939, 4.72], [3.88, 0.0, 6.068], [5.819, 0.0, 7.416], [5.819, 1.939, 8.762], [3.879, 1.94, 10.109], [3.878, 0.001, 11.457], [5.819, 0.001, 12.802], [5.818, 1.935, 14.155], [3.879, 1.94, 15.503], [3.868, 3.882, 0.676], [5.817, 3.879, 2.018], [5.818, 5.817, 3.371], [3.881, 5.819, 4.723], [3.88, 3.879, 6.068], [5.819, 3.879, 7.415], [5.819, 5.819, 8.762], [3.879, 5.819, 10.11], [3.881, 3.879, 11.457], [5.818, 3.879, 12.81], [5.818, 5.825, 14.154], [3.873, 5.819, 15.496], [0.029, 7.756, 16.843], [1.942, 7.758, 18.226], [1.941, 1.916, 19.603], [0.025, 1.939, 20.966], [7.755, 7.75, 22.294], [1.932, 7.73, 23.639], [1.914, 1.944, 25.003], [7.733, 1.94, 26.402], [7.74, 3.884, 16.843], [1.942, 3.879, 18.226], [1.941, 5.842, 19.601], [7.754, 5.818, 20.937], [0.004, 3.886, 22.294], [1.932, 3.908, 23.639], [1.914, 5.815, 25.003], [0.003, 5.819, 26.375], [3.85, 7.755, 16.842], [5.817, 7.734, 18.199], [5.818, 1.965, 19.602], [3.855, 1.939, 20.975], [3.884, 7.75, 22.31], [5.828, 7.758, 23.656], [5.844, 1.936, 25.005], [3.906, 1.94, 26.406], [3.898, 3.884, 16.842], [5.817, 3.902, 18.2], [5.818, 5.795, 19.591], [3.884, 5.818, 20.946], [3.877, 3.887, 22.309], [5.828, 3.88, 23.656], [5.844, 5.822, 25.003], [3.876, 5.819, 26.376], [0.023, 7.751, 27.735], [1.93, 7.757, 29.13], [1.933, 1.916, 30.506], [0.025, 1.939, 31.88], [7.734, 3.887, 27.735], [1.931, 3.879, 29.13], [1.933, 5.842, 30.506], [7.761, 5.818, 31.862], [3.855, 7.75, 27.778], [5.827, 7.726, 29.116], [5.824, 1.965, 30.508], [3.854, 1.939, 31.87], [3.903, 3.889, 27.778], [5.827, 3.91, 29.118], [5.825, 5.795, 30.517], [3.876, 5.818, 31.851]]}, "run_times": ["r²SCAN+rVV10 relaxation of a strained layer in VASP, 2 runs (4 to 32 atoms): 111 to 953 s each on 16 vCPUs (AMD EPYC).", "r²SCAN and HSE06 levels of a strained layer in VASP, 2 runs (4 to 32 atoms): 34 to 538 s each on 16 vCPUs (AMD EPYC, Intel Xeon).", "r²SCAN levels of a strained layer, without and with spin–orbit coupling, in VASP, 2 runs (4 to 32 atoms): 35 to 426 s each on 16 vCPUs (AMD EPYC, Intel Xeon).", "r²SCAN relaxation of the superlattice in VASP (96 atoms): 2,799 s on 60 vCPUs (Intel Xeon)."]}